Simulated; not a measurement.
{"formula": "MoSi2", "space_group": "P6_222", "property": "phonon-limited carrier mobility", "of": {"carriers": "holes"}, "method": {"name": "An attempt at the Boltzmann equation with all phonons and electron–phonon matrix elements in PBEsol at the structure given", "program": "ABINIT 10.8.3"}, "notes": ["The remaining notes are on the crystal's structure and ground state.", "A real form can lie above another if it is made at high pressure or temperature. DFT can also misrank two forms, as r²SCAN puts rutile above anatase, and hcp Co above bcc.", "In an intermetallic compound, boride, carbide or silicide of a transition metal, the gap in r²SCAN can be too wide as well as too narrow."], "caution": "Some of these results are doubtful; see the notes after them.", "values": {"drift_mobility_300K_cm2_per_V_s": null}, "structure": {"cell": {"a": 4.584, "c": 6.577}, "sites": [["Mo", "3c", 0.5, 0, 0], ["Si", "6i", 0.1639, 0.3278, 0]], "relaxed_in": "r²SCAN", "starting_structure": "a calculated one from the Materials Project"}, "ground_state": {"method": "r²SCAN", "program": "our DFT code", "energy_above_hull_meV_per_atom": 30, "magnetic_order": "none"}, "notes_on_the_results": {"notes": ["No value is given, since we calculate the scattering in PBEsol, in which this crystal's valence and conduction bands overlap or lie under 0.1 eV apart, or else meet once spin–orbit coupling is added.", "The remaining notes are on the crystal's structure and ground state.", "The crystal lies 30 meV per atom above another structure of this formula, a measured one (COD 1010282) in space group I4/mmm."], "on_the_method": {"known_error": "It leaves out defects, dopants, polarons and two-phonon scattering, and our tests, in which ten mobilities came out 0.7 to 3.2 times those measured, had no run that failed a check, as this one did."}}, "run_times": {"this_property": ["ABINIT, PBEsol search for band valleys with its ground state (9 atoms): 1.8 min on 32 vCPUs (Intel Xeon)."]}}